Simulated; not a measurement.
{"formula": "CsF", "space_group": "Fm-3m", "property": "the elastic constants, and the bulk, shear and Young's moduli", "method": {"name": "small strains, starting from the crystal as relaxed in revTPSS", "program": "VASP 6.6.1", "run_in": "revTPSS", "as_run": ["VASP strained the relaxed crystal, in revTPSS."], "in_general": "The cell is strained slightly along each independent direction, its atoms are relaxed, and the elastic constants are read from the stresses, in the ground state's own method and magnetic order. The moduli are Hill's means for a dense polycrystal at 0 K. They say how a perfect crystal gives at first, and nothing of when it yields or breaks. Our DFT code, VASP or ABINIT gives the forces and stresses, and our own scripts fit the constants to them. Outside our DFT code they also relax the atoms, and they correct VASP's stress for its cutoff."}, "notes": ["VASP strained the relaxed crystal, in revTPSS."], "values": {"bulk_modulus_in_GPa": 21, "shear_modulus_in_GPa": 10, "Young's_modulus_in_GPa": 25}, "structure": {"cell": {"a": 6.064}, "sites": [["Cs", "4a", 0, 0, 0], ["F", "4b", 0.5, 0.5, 0.5]], "relaxed_in": "revTPSS", "starting_structure": "a measured one from the Crystallography Open Database"}, "notes_on_the_results": {"notes": ["Elastic constants in GPa (atoms relaxed under strains of about 1%): C₁₁ = 39.9, C₁₂ = 11.8, C₄₄ = 7.5.", "A polycrystal, by Hill's mean: bulk modulus 21.2 GPa, shear modulus 9.7 GPa, Young's modulus 25.2 GPa, Poisson's ratio 0.30."]}, "run_times": {"this_calculation": ["The learned potential PET-OMat, finite-difference Hessian to precondition DFT's relaxation, 2 runs (2 atoms): 1 s each on 4 vCPUs (AMD EPYC).", "VASP, revTPSS relaxation in a fixed cell for the elastic constants, 2 runs (2 atoms, 7×7×7 k-mesh, 1 step): 38 to 47 s each on 4 vCPUs (AMD EPYC).", "Together these used 5.8 vCPU-minutes."]}}